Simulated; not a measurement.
{"formula": "Ca2Pt3Si", "space_group": "R-3m", "property": "band gap", "method": {"name": "HSE06, without phonons or spin–orbit coupling", "program": "dft", "known_error": "In our tests HSE06 closed several narrow gaps, of up to 0.3 eV, and an optical one of 0.75 eV. A zero can also be false where the real crystal has a lower symmetry."}, "values": {"band_gap_eV": 0.0, "band_gap_with_spin_orbit_eV": null}, "structure": {"cell": {"a": 5.572, "c": 11.991}, "sites": [["Ca", "6c", 0, 0, 0.3747], ["Pt", "9d", 0.5, 0, 0.5], ["Si", "3a", 0, 0, 0]], "relaxed_in": "r²SCAN", "starting_structure": "a calculated one from the Open Quantum Materials Database"}, "ground_state": {"method": "r²SCAN", "program": "dft", "energy_above_hull_meV_per_atom": 5, "band_gap_eV": 0.0, "band_gap_with_spin_orbit_eV": 0.0, "magnetic_order": "none"}, "notes_on_the_results": {"notes": ["HSE06 with spin–orbit coupling wasn't run, since so plain a metal would have no gap with it either."]}, "run_times": {"this_property": ["HSE06 single point with band energies (6 atoms, 175 k-points, bands at 11 k-points): 42 s on 16 vCPUs (AMD EPYC 9R45)."]}}